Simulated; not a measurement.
{"formula": "KZnAsTe3", "space_group": "P2_1/m", "property": "Bader charges", "method": {"name": "r²SCAN+rVV10, with Bader's analysis of the density", "program": "our DFT code", "known_error": "In our tests on over 100 crystals, our DFT code's and VASP's mean charges of an element differed by 0.01 e in the median, and by about 0.3 e at most, in perchlorates, where our DFT code's match a calculation with all the electrons."}, "notes": ["Sites are numbered by element in the order of the structure's list, and are given only where an element's atoms differ by 0.05 e or more.", "A Bader charge is not an oxidation state: in a salt it's usually smaller, and in an alloy it also counts how the atoms share the space.", "Our own script averages the atoms' charges, and gives any maximum of the density on a bond between two like atoms of a non-metal or metalloid to those atoms.", "The values leave out spin–orbit coupling.", "The remaining notes are on the crystal's structure and ground state.", "The gap in r²SCAN+rVV10 is typically 20 to 30% too narrow, by our tests."], "values": {"mean_charges_e": {"K": 0.8, "Zn": 0.55, "As": 0.29, "Te": -0.55}, "charges_of_unlike_sites_e": {"Te1": -0.54, "Te2": -0.34, "Te3": -0.76}, "mean_basin_volumes_Å3": {"K": 22.5, "Zn": 16.0, "As": 20.4, "Te": 42.4}}, "structure": {"cell": {"a": 9.282, "b": 4.247, "c": 10.118, "beta": 107.52}, "sites": [["K", "2e", 0.2039, 0.25, 0.2534], ["Zn", "2e", 0.0824, 0.25, 0.6112], ["As", "2e", 0.6672, 0.25, 0.1199], ["Te", "2e", 0.1213, 0.25, 0.8806], ["Te", "2e", 0.5399, 0.25, 0.8474], ["Te", "2e", 0.7833, 0.25, 0.461]], "relaxed_in": "r²SCAN+rVV10", "starting_structure": "a calculated one from the Alexandria database"}, "ground_state": {"method": "r²SCAN+rVV10", "program": "our DFT code", "energy_above_hull_meV_per_atom": 30, "magnetic_order": "none"}, "notes_on_the_results": {"notes": ["The basins leave out 2% of the cell, where the density is under 0.001 electrons per bohr³."]}, "run_times": {"this_property": ["Our DFT code, r²SCAN+rVV10 single point with Bader charges (12 atoms, 100 k-points): 10 s on 16 vCPUs (AMD EPYC)."]}}